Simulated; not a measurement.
{"formula": "Pb2Nb2O3(SeO3)4", "space_group": "C2/c", "property": "the band gap in LAK, TASK, mTASK or HLE17, semilocal stand-ins for a hybrid", "method": {"name": "a meta-GGA made for gaps, starting from the crystal as relaxed in r²SCAN", "program": "VASP 6.6.1", "settings": {"functional": "TASK"}, "run_in": "TASK", "in_general": "Each meta-GGA is self-consistent on the ground state's structure and magnetic order, without spin–orbit coupling. Against measured gaps, our mean signed errors for s–p semiconductors and for insulators over 4.5 eV were: TASK +0.1 and −0.5 eV, mTASK +0.4 and +0.5, LAK −0.2 and −2.4, HLE17 −0.3 and −1.7, and r²SCAN −0.6 and −2.5. All were low for oxides with empty d shells, and TASK averaged −0.7 in oxides and fluorides. VASP gives the levels, and our own scripts find the band edges. Any check in GPAW calls Libxc through a wrapper of our own for LAK and HLE17, and makes some of its PAW files afresh.", "caveats": ["With Tl, Pb or Bi, TASK's gaps lay 0.9 eV over the measured ones on average in our 15 tests, partly for want of spin–orbit coupling."]}, "notes": ["With Tl, Pb or Bi, TASK's gaps lay 0.9 eV over the measured ones on average in our 15 tests, partly for want of spin–orbit coupling."], "structure": {"cell": {"a": 26.686, "b": 7.062, "c": 7.706, "beta": 94.37}, "sites": [["Pb", "8f", 0.2033, 0.1111, 0.3125], ["Nb", "8f", 0.071, 0.492, 0.2385], ["Se", "8f", 0.0797, 0.0754, 0.5147], ["Se", "8f", 0.1888, 0.3911, 0.9384], ["O", "4e", 0, 0.4974, 0.25], ["O", "8f", 0.0747, 0.2286, 0.6891], ["O", "8f", 0.0754, 0.2236, 0.3363], ["O", "8f", 0.0753, 0.4259, 0.0149], ["O", "8f", 0.1407, 0.0221, 0.5307], ["O", "8f", 0.1485, 0.4957, 0.2866], ["O", "8f", 0.217, 0.2343, 0.813], ["O", "8f", 0.2339, 0.4373, 0.4515]], "relaxed_in": "r²SCAN", "starting_structure": "a measured one from the Crystallography Open Database"}, "values": {"band_gap_in_TASK_in_eV": 3.53, "excess_of_the_least_direct_gap_over_the_band_gap_in_TASK_in_eV": 0.02}, "notes_on_the_results": {"notes": ["Band gap in TASK, by VASP, on the structure that r²SCAN gave: 3.53 eV, indirect, from a point near k = (0.5, 0.39, −0.11) to a point near k = (0, 0.24, 0). At their nearest, the two edges' k-points lie 0.19 Å⁻¹ apart. The least direct gap is 3.55 eV, at a point near k = (0.17, 0.33, −0.06). Here k is in the reciprocal axes of the conventional cell.", "Band gap in r²SCAN itself, by our DFT code in the ground state: 3.05 eV, indirect, from a point near k = (0.47, 0.42, −0.15) to a point near k = (0, 0.25, 0)."]}, "run_times": {"this_calculation": ["VASP, TASK ground state and band-edge search (46 atoms, 15 k-points): 45 min on 16 vCPUs (AMD EPYC)."]}}